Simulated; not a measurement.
{"formula": "TiAl2", "space_group": "Cmmm", "property": "surface energy and work function", "of": {"face": "(0 0 1)", "terminations": ["3 Al, with Ti2Al at 2.00 Å beneath it as cut", "Ti2Al, with 3 Al at 2.00 Å beneath it as cut"]}, "method": {"name": "r²SCAN on a slab", "program": "dft", "known_error": "In our r²SCAN tests, work functions were 0.2 eV too low on average and up to 0.7 (37 faces of 16 crystals), and five elements' mean surface energies within 21% of measurement; compounds' are untested."}, "notes": ["The surface stress is rough: in our test on one face of a metal, it went from 0.8 to 1.9 N/m with the mesh and the thickness.", "The cut breaks 33.9 Ti–Al (2.75 to 2.87 Å) and 16.9 Al–Al (2.80 to 2.88 Å) bonds per nm², for the two new faces together.", "The slab's two sides differ, so its energy and stress are their means, and any pair of numbers is in the order of the terminations.", "The slab is bare and stoichiometric. A learned potential (PET-OMat) chose its cut and starting positions, from which r²SCAN relaxed it, with its middle held. A reconstruction may have been missed, and no other thickness was tried."], "structure": {"cell": {"a": 3.915, "b": 12.065, "c": 3.992}, "sites": [["Ti", "4i", 0, 0.3436, 0], ["Al", "2a", 0, 0, 0], ["Al", "2c", 0.5, 0, 0.5], ["Al", "4j", 0, 0.1725, 0.5]], "relaxed_in": "r²SCAN", "starting_structure": "a measured one from the Crystallography Open Database", "slab": {"atoms": 24, "thickness_A": 16.0, "surface_cell": {"a": 3.91, "b": 6.34, "gamma": 108.0}}}, "values": {"mean_surface_energy_J_per_m2": 2.08, "work_function_eV": [4.09, 4.39], "mean_tensile_surface_stress_averaged_over_directions_N_per_m": 1.5, "outer_atoms_move_out_from_slab_middle_A": [{"Al": {"least": -0.1, "greatest": 0.06}}, {"Ti": -0.1, "Al": 0.07}]}, "ground_state": {"method": "r²SCAN", "program": "dft", "energy_above_hull_meV_per_atom": 0, "magnetic_order": "none"}, "run_times": {"this_property": ["The learned potential PET-OMat, screening and relaxations of candidate slabs, 3 runs (at most 112 atoms): from 23 s (1 face) to 1.9 min (13 faces) on 16 vCPUs (AMD EPYC), summing to 2.9 min.", "r²SCAN relaxation in a fixed cell, 3 runs (cell with vacuum, 4 steps): from 17 s (18 atoms, 100 k-points) to 93 s (30 atoms, 35 k-points) on 16 vCPUs (AMD EPYC), summing to 2.8 min.", "r²SCAN single point, 6 runs: from 4 s (6 atoms, 2,142 k-points) to 67 s (24 atoms, 126 k-points, cell with vacuum) on 16 vCPUs (AMD EPYC), summing to 2.8 min.", "Together these used 2.3 vCPU-hours.", "These runs were for 3 cuts of its faces together."]}}